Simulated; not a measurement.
{"formula": "K2USb2S6", "space_group": "C2/m", "property": "a calculation that gave no result", "of": {"calculation": "an absorption spectrum", "settings": {"gap": "HSE06", "wavelength": 589, "thickness": 500}}, "method": {"name": "an absorption spectrum, for the crystal as relaxed in r²SCAN+rVV10", "program": "dft"}, "notes": ["The remaining notes are on the crystal's structure and ground state.", "A partly filled 5f shell has several states in r²SCAN, and a calculation can end in one that is up to 0.1 eV per atom above the lowest, with another gap and another ranking of the magnetic orders.", "The ground state's moments on uranium are the spins alone, without the orbital moments that spin–orbit coupling brings. The real moments on uranium, and their order, may be quite different, or they may vanish.", "With moments on an open 5f shell, the gap in r²SCAN+rVV10 was typically one to two thirds of HSE06's in our tests, both without spin–orbit coupling, which may narrow them.", "With spin–orbit coupling a gap in r²SCAN+rVV10 is usually too narrow, so it needn't be nearer the real one than the gap without.", "r²SCAN+rVV10 can choose the wrong magnetic order, or give one to a crystal that really has none."], "structure": {"cell": {"a": 6.945, "b": 12.086, "c": 7.749, "beta": 107.96}, "sites": [["K", "4g", 0, 0.1691, 0], ["U", "2c", 0, 0, 0.5], ["Sb", "4h", 0, 0.3305, 0.5], ["S", "4i", 0.2527, 0, 0.2993], ["S", "8j", 0.2304, 0.1675, 0.6992]], "relaxed_in": "r²SCAN+rVV10", "starting_structure": "a calculated one from the Alexandria database"}, "ground_state": {"method": "r²SCAN+rVV10", "program": "dft", "energy_above_hull_meV_per_atom": 41, "magnetic_order": "antiferromagnetic"}, "notes_on_the_results": {"notes": ["The electrons settled in another state when the spectrum was calculated."]}, "run_times": {"this_calculation": ["r²SCAN+rVV10 single point with independent-particle optics (22 atoms, 80 k-points, 134 empty bands, k·p interpolation between the k-points, spin-polarised): 87 min on 16 vCPUs (Intel Xeon)."]}}